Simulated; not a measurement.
{"formula": "VWFe", "space_group": "P4/nmm", "property": "relaxed structure and formation energy", "method": {"name": "r²SCAN", "program": "dft", "known_error": "On magnetic metals in our tests, it missed measured formation enthalpies by 0.08 eV per atom and volumes by 2% on average. Its competing phases and elements may have used any of our builds. Put on one zero, their energies agreed within 0.13 meV per atom in nine of ten, but about one magnetic run in fifty ended in another state."}, "notes": ["A learned potential took the relaxation's first steps, and DFT finished it. No distortion of lower symmetry was looked for, except any that an order of spins or orbitals brings, so the crystal may be unstable against one.", "The values with spin–orbit coupling rest on a further run, with no atom moved and the spins started along c. All the others leave it out.", "The hull is built from a list of measured and predicted phases of these elements, in the same method. Most of those were relaxed by a learned potential and then loosely by DFT, which in a few left the potential's cell as it was.", "In our tests the cohesive energies of 22 transition metals missed by 0.4 eV per atom on average, and a compound carries its elements' errors in proportion.", "The states at the Fermi level are averaged over about 0.1 eV.", "The formation energy is relative to bcc V, bcc W and ferromagnetic bcc Fe.", "Our list of phases has no other structure of this formula, so none was compared.", "r²SCAN puts the magnetic metals Cr, Fe and Co too low in energy beside many of their compounds, so one that has been made can seem unstable, most of all where that element is among its competing phases. In our tests, the formation energies of CoSb, Co₂P, Zr₂Co, HfCo₂, FeGe, FeSi and Cr₃Si lay about 0.1 to 0.2 eV per atom above measured ones, but those of Pt's alloys with Cr or Fe (CrPt₃, FePt, FePt₃ and Fe₃Pt) lay about as far below.", "r²SCAN can give a metal moments that are too large, or that the real one lacks, and can choose the wrong order."], "values": {"formation_energy_eV_per_atom": -0.058, "energy_above_hull_meV_per_atom": 54, "cohesive_energy_eV_per_atom": 5.83, "band_gap_eV": 0.0, "states_at_fermi_level_per_eV_per_atom": 0.44, "unenhanced_sommerfeld_coefficient_mJ_per_K2_per_mol_of_atoms": 1.03, "density_g_per_cm3": 11.68, "volume_Å3_per_atom": 13.78, "magnetic_order": "ferrimagnetic", "kind_of_order_is_decided_in_this_method": true, "net_moment_μB_per_formula_unit": 1.62, "formation_energy_with_spin_orbit_eV_per_atom": -0.051, "band_gap_with_spin_orbit_eV": 0.0, "states_at_fermi_level_with_spin_orbit_per_eV_per_atom": 0.45, "dimensions_of_bonding": 3, "is_polar": false, "nearest_neighbours_Å": {"V–Fe": 2.56, "V–W": 2.66}, "neighbours": {"V": "5 Fe (4 at 2.56 and 1 at 2.78 Å), 5 W (4 at 2.66 and 1 at 3.17 Å) and 4 V at 3.05 Å", "W": "5 V (4 at 2.66 and 1 at 3.17 Å), 8 W (4 at 2.69 and 4 at 3.05 Å) and 1 Fe at 2.95 Å", "Fe": "5 V (4 at 2.56 and 1 at 2.78 Å), 4 Fe at 2.57 Å and 1 W at 2.95 Å"}, "lowest_mixture_of_other_formulas": [{"formula": "VFe2", "space_group": "I4/mmm", "share_of_atoms": 0.5, "formation_energy_eV_per_atom": -0.127, "structure_is_by_analogy": true}, {"formula": "VW2", "space_group": "I4/mmm", "share_of_atoms": 0.5, "formation_energy_eV_per_atom": -0.096, "structure_is_from": "OQMD"}], "energy_above_that_mixture_meV_per_atom": 54}, "structure": {"origin_choice": 2, "cell": {"a": 3.047, "c": 8.905}, "sites": [["V", "2c", 0.25, 0.25, 0.2345], ["W", "2c", 0.25, 0.25, 0.5907], ["Fe", "2c", 0.25, 0.25, 0.9218]], "relaxed_in": "r²SCAN", "before_relaxation": {"source": "a calculated one from the Alexandria database", "space_group": "P4/nmm", "origin_choice": 2, "cell": {"a": 3.049, "c": 8.864}, "sites": [["V", "2c", 0.25, 0.25, 0.2301], ["W", "2c", 0.25, 0.25, 0.5919], ["Fe", "2c", 0.25, 0.25, 0.9219]]}}, "run_times": {"relaxation_and_ground_state": ["The learned potential PET-OMat, first guess at the structure, which DFT may not use (6 atoms): 8 s on 4 vCPUs (AMD EPYC).", "r²SCAN single point (6 atoms, 128 k-points, spin-polarised): 15 s on 4 vCPUs (AMD EPYC).", "r²SCAN relaxation (6 atoms, 432 k-points, spin-polarised, 6 steps): 22 s on 4 vCPUs (AMD EPYC).", "r²SCAN relaxation, 3 runs (12 atoms, spin-polarised, 5 steps): from 17 s (288 k-points) to 29 s (512 k-points) on 16 vCPUs, summing to 64 s.", "r²SCAN single point, 18 runs: from 9 s (6 atoms, 486 k-points, light settings) to 29 s (12 atoms, 243 k-points, spin-polarised, light settings) on 4 vCPUs (AMD EPYC), summing to 4.6 min.", "r²SCAN single point, 7 runs (12 atoms, spin-polarised): from 8 s (294 k-points, light settings) to 20 s (400 k-points, light settings) on 16 vCPUs, summing to 87 s.", "r²SCAN single point with band energies (6 atoms, 1,024 k-points, bands at 247 k-points, spin-polarised): 13 s on 16 vCPUs (Intel Xeon).", "r²SCAN single point with density of states (6 atoms, 288 k-points, 2,304-point k-mesh for the density of states, spin-polarised): 19 s on 4 vCPUs (AMD EPYC).", "r²SCAN+SOC single point with density of states (6 atoms, 288 k-points, 2,304-point k-mesh for the density of states): 22 s on 16 vCPUs (AMD EPYC).", "Together these used 72 vCPU-minutes."]}}